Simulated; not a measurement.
{"formula": "Mg2BN2Br", "space_group": "C2/c", "property": "effective masses", "method": {"name": "r²SCAN without spin–orbit coupling or phonons, as the bare bands' conductivity masses, averaged over each edge's carriers at 300 K", "program": "The DFT code and BoltzTraP2 26.3.1", "known_error": "In our tests against HSE06 with spin–orbit coupling, r²SCAN's mean masses were 8% off for the electrons of 12 semiconductors and 13% off for the holes of nine, which were mostly too light."}, "notes": ["A carrier's mass is the harmonic mean over directions.", "The distance to the next band is the least at one k-point, among the states within 0.1 eV of the edge.", "Coordinates of k are in the reciprocal axes of the conventional cell.", "The remaining notes are on the crystal's structure and ground state.", "The gap in r²SCAN is typically 20 to 30% too narrow, by our tests."], "structure": {"cell": {"a": 9.143, "b": 6.618, "c": 6.49, "beta": 109.36}, "sites": [["Mg", "8f", 0.2421, 0.1029, 0.1637], ["B", "4e", 0, 0.8869, 0.25], ["N", "8f", 0.1549, 0.1126, 0.822], ["Br", "4e", 0, 0.3693, 0.25]], "relaxed_in": "r²SCAN", "starting_structure": "a calculated one from the Materials Project"}, "values": {"electron_mass_mₑ": 0.36, "electron_masses_by_direction_mₑ": {"along b": 0.33, "at 6° from the normal to the ab plane": 0.34, "at 6° from a": 0.41}, "electron_density_of_states_mass_mₑ": 0.35, "effective_density_of_conduction_states_at_300_K_per_cm3": 5.3e+18, "conduction_bottom_at": "Γ", "distance_to_the_next_conduction_band_eV": 2.05, "hole_mass_mₑ": 2.0, "hole_masses_by_direction_mₑ": {"at 19° from [101]": 1.4, "along [10−1]": 1.6, "along b": 7.4}, "hole_density_of_states_mass_mₑ": 3.8, "effective_density_of_valence_states_at_300_K_per_cm3": 1.9e+20, "valence_top_at": "near k = (0.56, 0, 0.14)", "distance_to_the_next_valence_band_eV": 0.27}, "ground_state": {"method": "r²SCAN", "program": "dft", "energy_above_hull_meV_per_atom": 6, "magnetic_order": "none"}, "run_times": {"this_property": ["r²SCAN single point with band energies, 5 runs (12 atoms, 48 k-points): from 7 s (bands at 93 k-points) to 10 s (bands at 320 k-points) on 16 vCPUs (AMD EPYC), summing to 41 s.", "r²SCAN single point with band energies (12 atoms, 48 k-points, bands at 1 k-point): 8 s on 4 vCPUs (AMD EPYC).", "BoltzTraP2, band interpolation and Boltzmann transport (12 atoms, 3 bands, 602 irreducible k-points): 7 s on 4 vCPUs (AMD EPYC).", "Together these used 12 vCPU-minutes."]}}